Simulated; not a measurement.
{"formula": "PdCrTeO6", "space_group": "P4_2nm", "property": "magnetic moments under pressure", "method": {"name": "r²SCAN, from cells of slightly less and more volume with the shape and atoms relaxed, at 0 K", "program": "dft", "known_error": "In our tests of r²SCAN on three strongly magnetic metals, the net moment's fall with pressure was within 12% of the measured one in two of them, but three times too small in YFe₂, and in 29 crystals whose d ln m/d ln V was 1 or more, another meta-GGA found no magnetic order in half, and typically differed by a factor of two in the rest."}, "notes": ["The values leave out spin–orbit coupling.", "The remaining notes are on the crystal's structure and ground state.", "Without a U, r²SCAN can turn an insulating oxide or halide with moments into a metal.", "r²SCAN can give a metal moments that are too large, or that the real one lacks, and can choose the wrong order."], "caution": "The crystal's structure or ground state is in some doubt; see the notes after the results.", "values": {"log_moment_slope_with_log_volume": 0.18, "hydrostatic_bulk_modulus_GPa": 207}, "structure": {"cell": {"a": 4.61, "c": 9.259}, "sites": [["Pd", "2a", 0, 0, 0], ["Cr", "2a", 0, 0, 0.3319], ["Te", "2a", 0, 0, 0.6664], ["O", "4c", 0.1857, 0.1857, 0.5019], ["O", "4c", 0.1974, 0.1974, 0.8232], ["O", "4c", 0.2018, 0.2018, 0.1731]], "relaxed_in": "r²SCAN", "starting_structure": "a calculated one from the Alexandria database"}, "ground_state": {"method": "r²SCAN", "program": "dft", "energy_above_hull_meV_per_atom": 41, "magnetic_order": "ferrimagnetic", "kind_of_order_is_decided_in_this_method": false}, "notes_on_the_results": {"notes": ["With 2% less and more volume (steps of 0.02 in ln V), and the shape and atoms relaxed, in the same magnetic order, the pressure changes by +4.34 and −3.93 GPa, which is a bulk modulus of 207 GPa. Each 1% of volume changes a by 0.40% and c by 0.21%.", "The integral of the spin density's size, which is 0.42 μB per atom, changes by −0.33% when squeezed and by +0.39% when stretched, so d ln m/d ln V is 0.18. The net moment changes by +0.003 and 0.000 μB per formula unit.", "The remaining notes are on the crystal's structure and ground state.", "The magnetic order is undecided, since the lowest states are too close to rank with confidence.", "In its magnetic order, a distortion strains the crystal by up to 0.3% and shifts atoms by up to 0.05 Å, which is averaged out in the structure that is given."]}, "run_times": {"this_property": ["r²SCAN relaxation in a fixed cell, 8 runs (18 atoms, 486 k-points, spin-polarised): from 2.0 min (5 steps) to 3.1 min (6 steps) on 16 vCPUs (AMD EPYC), summing to 19 min."]}}